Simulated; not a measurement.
{"formula": "TiTaCAs", "space_group": "P6_3mc", "property": "Bader charges", "method": {"name": "r²SCAN, with Bader's analysis of the density", "program": "our DFT code", "known_error": "In our tests on over 100 crystals, our DFT code's and VASP's mean charges of an element differed by 0.01 e in the median, and by about 0.3 e at most, in perchlorates, where our DFT code's match a calculation with all the electrons."}, "notes": ["A Bader charge is not an oxidation state: in a salt it's usually smaller, and in an alloy it also counts how the atoms share the space.", "Our own script averages the atoms' charges, and gives any maximum of the density on a bond between two like atoms of a non-metal or metalloid to those atoms.", "Electrons between the atoms, as in an electride, count as an atom's unless the density has a maximum there.", "The values leave out spin–orbit coupling."], "values": {"mean_charges_e": {"Ti": 1.58, "Ta": 1.64, "C": -2.01, "As": -1.21}, "mean_basin_volumes_Å3": {"Ti": 9.0, "Ta": 12.4, "C": 12.8, "As": 20.5}}, "structure": {"cell": {"a": 3.273, "c": 11.801}, "sites": [["Ti", "2b", "1/3", "2/3", 0], ["Ta", "2b", "1/3", "2/3", 0.3084], ["C", "2a", 0, 0, 0.4066], ["As", "2b", "1/3", "2/3", 0.6528]], "relaxed_in": "r²SCAN", "starting_structure": "a calculated one from the Open Quantum Materials Database"}, "ground_state": {"method": "r²SCAN", "program": "our DFT code", "energy_above_hull_meV_per_atom": 0, "magnetic_order": "none"}, "run_times": {"this_property": ["Our DFT code, r²SCAN single point with Bader charges (8 atoms, 1,125 k-points): 30 s on 4 vCPUs (AMD EPYC)."]}}